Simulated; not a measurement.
{"formula": "ZnMn2F6", "space_group": "Pnnm", "property": "magnetic ground state among collinear orders", "method": {"name": "r²SCAN+U (U = 1.7 eV on Mn)", "program": "dft", "known_error": "On oxides and halides with a U in our tests, it told rightly whether a magnet has a net moment or is an antiferromagnet in 158 of 184, missed measured ordered moments by 0.3 μB on average, and gave an order to 10 of 11 that really have none. Its competing phases and elements may have used any of our builds. Put on one zero, their energies agreed within 0.13 meV per atom in nine of ten, but about one magnetic run in fifty ended in another state."}, "notes": ["The moments are spins alone, and a site's is that within a sphere whose radius is about 0.4 of its atom's shortest bond.", "In our tests on five chlorides and bromides, the gap in r²SCAN with a U was up to 1.5 eV too narrow. We have tested no fluoride, whose gap may be several eV too narrow."], "caution": "Some of these results are doubtful; see the notes after them.", "values": {"magnetic_order": "antiferromagnetic", "kind_of_order_is_decided_in_this_method": true, "net_moment_μB_per_formula_unit": 0.0, "site_moments_μB": {"Mn": [4.24, -4.24]}, "list_of_orders": [{"order": "spins opposed in none of the Mn–Mn pairs at 3.37 Å and all at 3.83 Å", "energy_meV_per_magnetic_atom": -9.5}, {"order": "the ground state's order (spins opposed in all of the Mn–Mn pairs at 3.37 Å and all at 3.83 Å)", "energy_meV_per_magnetic_atom": -9.5}, {"order": "spins opposed in none of the Mn–Mn pairs at 3.37 Å, half at 3.83 Å and all at 5.58 Å", "energy_meV_per_magnetic_atom": -4.9}, {"order": "spins opposed in none of the Mn–Mn pairs at 3.37 Å, half at 3.83 Å and none at 5.58 Å", "energy_meV_per_magnetic_atom": -4.9}, {"order": "parallel spins", "energy_meV_per_magnetic_atom": 0}]}, "structure": {"cell": {"a": 4.919, "b": 5.455, "c": 8.947}, "sites": [["Zn", "2a", 0, 0, 0], ["Mn", "4f", 0, 0.5, 0.1884], ["F", "4g", 0.1936, 0.3219, 0], ["F", "8h", 0.2237, 0.8377, 0.1657]], "relaxed_in": "r²SCAN+U (U = 1.7 eV on Mn)", "starting_structure": "a calculated one from the Alexandria database"}, "ground_state": {"method": "r²SCAN+U", "program": "dft", "energy_above_hull_meV_per_atom": 32}, "notes_on_the_results": {"notes": ["By their coarse meshes of k-points, the list's energies can be several meV off.", "Another structure of this formula, one from Alexandria in space group P4_2/mnm, lies 29 meV per atom below the crystal.", "Spins are opposed in all of the Mn–Mn pairs at 3.37 Å and in all at 3.83 Å. The spins form alternating (011) layers, 1.8 to 2.9 Å apart.", "This is the lowest state found from 15 collinear starts. The list's distances and energies, per Mn, are from rougher runs with fewer k-points, on the structure relaxed from parallel spins. With the full k-points, and relaxed only where that promised a gain, this state lies 9.5 meV per Mn below parallel spins. Relaxing this order promised next to no gain, so its structure is the one to which the parallel start relaxed. The list leaves out further states, from −4.6 up."]}}